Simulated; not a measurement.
{"formula": "Sr3ScP3", "space_group": "P2_1/c", "property": "point defect", "of": {"defect": "Li on Sr's site", "site": ["Sr", "4e", 0.3125, 0.7356, 0.79]}, "method": {"name": "DD-RSH-CAM supercell at one k-point, with the atoms held where r²SCAN+rVV10 left them after a search in PBEsol, and corrected for its size", "program": "VASP 6.6.1, with our DFT code for the band gap and the permittivities, and pydefect 0.10.1 for the correction", "known_error": "Four deep acceptors' levels were 0.4 to 1.2 eV deeper than measured."}, "notes": ["Charges from +3 to −1 were calculated, in a supercell of 56 atoms whose images lie 11.6 Å apart. There, at one mean-value k-point, away from Γ, VASP relaxed 23 defect structures with PBEsol, and then, with r²SCAN+rVV10, the best at each charge that the defect held. A relaxation stops, often at its first step in the second functional, once it is predicted to gain under 4 meV more in the first or 8 meV in the second, and that gain is counted. One that runs out of steps may have up to 50 meV left. The size correction (after Kumagai and Oba) uses a static permittivity of 13.9 to 14.9 by axis. Of three sites it is on the one that is lowest at a charge of −1, by 0.34 and 0.65 eV in PBEsol. Its other charges were started only there, and on another site its levels may differ.", "This Li has no valence electron left to give once the defect's charge is −1, so at +3 the further holes are on the host's atoms. Only the nearest neighbours are listed, so longer bonds may be left out.", "The remaining notes are on the crystal's structure and ground state.", "The gap in r²SCAN+rVV10 is typically 20 to 30% too narrow, by our tests."], "caution": "Some of these results are doubtful; see the notes after them.", "structure": {"cell": {"a": 8.717, "b": 7.664, "c": 12.157, "beta": 96.72}, "sites": [["Sr", "4e", 0.0901, 0.1666, 0.1269], ["Sr", "4e", 0.3125, 0.7356, 0.79], ["Sr", "4e", 0.4008, 0.2336, 0.9201], ["Sc", "4e", 0.1716, 0.5882, 0.0486], ["P", "4e", 0.0842, 0.0584, 0.3644], ["P", "4e", 0.2584, 0.6068, 0.5131], ["P", "4e", 0.3805, 0.0766, 0.6636]], "relaxed_in": "r²SCAN+rVV10", "starting_structure": "a calculated one from the Alexandria database"}, "values": {"host_band_gap_eV": 2.68, "stable_charges": [3, -1], "transition_levels": [{"charges": "+3/-1", "above_valence_band_eV": 0.55, "below_conduction_band_eV": 2.13}]}, "ground_state": {"method": "r²SCAN+rVV10", "program": "our DFT code", "energy_above_hull_meV_per_atom": 33, "magnetic_order": "none"}, "notes_on_the_results": {"notes": ["VASP then ran DD-RSH-CAM on five of the defect's structures and on the perfect cell, with the atoms held. Those are the states that were stable in r²SCAN or might become so, and the hybrid hasn't tested any other charge. The valence-band top is the perfect cell's highest level, moved by r²SCAN's step from its k-point to the true top, and the gap of 2.7 eV is DD-RSH-CAM's by our DFT code. DD-RSH-CAM's share of exact exchange falls from 100% at short range to 15% at long range, which is the inverse of the crystal's electronic permittivity, and is half way between at 0.4 Å.", "As the Fermi level rises through the gap, the defect's charge goes from +3 to −1. (+3/−1) lies 0.55 eV above the valence-band top and 2.13 eV below the conduction-band bottom. It takes more than one electron at once (negative U), and there the charge +2 lies 0.38 eV higher, +1 lies 0.21 eV higher and 0 lies 0.14 eV higher.", "Counting from the valence-band top, the study from r²SCAN+rVV10's energies, in HSE06's gap of 2.3 eV, has (+3/0) at 0.29 eV; (0/−1) at 0.37 eV. That puts (+3/0) 2.06 eV and (0/−1) 1.98 eV below HSE06's conduction-band bottom. That study's energy at a charge of 0 isn't plain r²SCAN's, whose self-interaction tends to spread a carrier. The trapped hole's energy is taken from its orbital, as calculated in the same structure without that carrier.", "At a charge of −1, it has 3 P at 2.62 to 2.76 Å and 1 Sc at 3.52 Å, where Sr had 5 P at 2.93 to 3.49 Å and 1 Sc at 3.33 Å (of which 2 P are now 4.09 to 4.21 Å away), and lies 0.8 Å off the site. At a charge of +3, it has 3 P at 2.50 to 2.56 Å and 1 Sc at 3.47 Å, where Sr had 5 P at 2.93 to 3.49 Å and 1 Sc at 3.33 Å (of which 2 P are now 3.62 to 4.35 Å away), and lies 0.8 Å off the site, and one P atom has moved 2.4 Å off its site, and two P have formed a bond of 2.25 Å.", "With self-interaction taken out, the study in r²SCAN traps a hole 0.37 eV from the valence-band top, at a charge of 0. Methods can differ by half an eV or more on such a carrier, even on one structure.", "At a charge of +2 at least one starting structure didn't settle, or rearranged the whole cell, and is left out.", "The remaining notes are on the crystal's structure and ground state.", "The crystal lies 33 meV per atom above another structure of this formula, one built by analogy with a form of Sr₃InP₃, in space group Pnma."]}, "run_times": {"this_property": ["Our DFT code, r²SCAN DFPT permittivity and Born charges with their ground state (28 atoms, 18 k-points, further k-points of its own for the field's response): 67 s on 16 vCPUs (Intel Xeon).", "Our DFT code, RPA@r²SCAN dielectric matrix at one q-point with its ground state (28 atoms, 1 k-point, 3,365 empty bands, 100 eV screening cutoff): 3.1 min on 16 vCPUs (Intel Xeon).", "Our DFT code, DD-RSH-CAM single point (28 atoms, 12 k-points): 2.4 min on 32 vCPUs (Intel Xeon).", "Our DFT code, DD-RSH-CAM's screened stand-in single point with band energies (28 atoms, 12 k-points, bands at 3 k-points): 5.0 min on 32 vCPUs (Intel Xeon).", "Our DFT code, r²SCAN single point (28 atoms, 18 k-points): 25 s on 4 vCPUs (Intel Xeon).", "Our DFT code, r²SCAN single point (28 atoms, 48 k-points): 15 s on 16 vCPUs (AMD EPYC).", "Our DFT code, r²SCAN single point with band energies, 4 runs (28 atoms): from 14 s (18 k-points, bands at 24 k-points) to 28 s (18 k-points, bands at 58 k-points) on 16 vCPUs, summing to 77 s.", "Our DFT code, HSE06 single point with band energies (28 atoms, 12 k-points, bands at 3 k-points): 4.4 min on 32 vCPUs (Intel Xeon).", "Our DFT code, r²SCAN DFPT Γ-point phonons, permittivity and Born charges with their ground state (28 atoms, 18 k-points, further k-points of its own for the field's response): 5.0 min on 16 vCPUs (Intel Xeon).", "pydefect, finite-size charge corrections, 39 runs: 1 to 4 s each on 4 vCPUs, summing to 87 s.", "Its runs, timed or not, include those on the perfect crystal, and the semilocal search for the defect's structures."]}}